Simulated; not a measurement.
{"formula": "Ca2ZrWO6", "space_group": "P2_1/c", "property": "phonon spectrum", "method": {"name": "harmonic phonons by finite displacements in r²SCAN+U", "program": "The DFT code for the forces and phonopy 4.13 for the interpolation, with our own scripts for the force constants and sums", "known_error": "In our tests of r²SCAN on magnetic insulators, mostly with a U, the highest optical frequency at Γ, without any longitudinal shift, was typically 1% from the measured one and at worst 35% (17 crystals), and the entropy, which lacks the spins' part, up to 22% too low (4)."}, "notes": ["The force constants are from frozen waves at 8 distinct wavevectors, on a superlattice that is at least 11 Å across.", "Its magnetic state has less symmetry than its space group, as has any distortion that comes with it, which can split modes, and where it makes two kinds of one named point, the softer is listed.", "The LO–TO splitting is from Born charges and ε∞ found by perturbation theory with PBEsol+U, on the crystal as relaxed in PBEsol+U, with a U of 6.2 eV on W, so the longitudinal modes and the highest frequency are less sure than the rest.", "The sums over the modes are given whether or not the crystal survives to each temperature, and leave out anharmonicity, thermal expansion and the spins' part.", "An instability between the calculated wavevectors could be missed, as could a weak one to a uniform strain.", "The Debye temperature is that of a Debye spectrum with the same mean frequency, and can lie far from the usual one, which rests on the sound waves.", "The dispersion's lines are in the reciprocal axes of the conventional cell, and run from Γ up to the wave that doubles the primitive cell. A point with * is interpolated, which is least sure for the lowest branches, and can make a real mode imaginary. At ζ = 0 the longitudinal modes have their shift for that direction.", "Wavevectors q are in the reciprocal axes of the conventional cell.", "The values leave out spin–orbit coupling.", "The remaining notes are on the crystal's structure and ground state.", "The gap in r²SCAN+U may be too narrow, but a U on Mo or W can also open a gap in a crystal that is really a metal.", "The magnetic orders were compared without spin–orbit coupling, which is strong on W, and can change which is lowest.", "r²SCAN+U can choose the wrong magnetic order, or give one to a crystal that really has none."], "caution": "The crystal's structure or ground state is in some doubt; see the notes after the results.", "structure": {"cell": {"a": 5.548, "b": 5.719, "c": 9.645, "beta": 125.19}, "sites": [["Ca", "4e", 0.2659, 0.0528, 0.7493], ["Zr", "2a", 0, 0, 0], ["W", "2d", 0.5, 0, 0.5], ["O", "4e", 0.1521, 0.0355, 0.2552], ["O", "4e", 0.2545, 0.7051, 0.0562], ["O", "4e", 0.3591, 0.2092, 0.0541]], "relaxed_in": "r²SCAN+U (U = 3 eV on W)", "starting_structure": "a guess, made by putting other elements into a known structure and scaling its cell"}, "values": {"has_imaginary_modes": false, "highest_frequency_cm-1": 778, "optical_frequencies_at_gamma_cm-1": [89, 106, 126, 136, 143, 148, 150, 158, 162, 168, 175, 181, 189, 203, 206, 214, 227, 230, 238, 239, 245, 254, 257, 261, 269, 277, 282, 287, 290, 302, 321, 334, 335, 337, 344, 349, 360, 373, 385, 400, 400, 403, 415, 437, 459, 501, 505, 517, 523, 527, 537, 582, 607, 625, 739, 750, 778], "frequencies_at_zone_boundary_cm-1": {"q = (0, 0, 1/2)": [59, 59, 77, 77, 120, 120, 133, 133, 154, 154, 169, 169, 176, 176, 189, 189, 202, 202, 218, 218, 221, 221, 237, 237, 258, 258, 271, 271, 294, 294, 297, 297, 309, 309, 339, 339, 348, 348, 358, 358, 377, 377, 413, 413, 424, 424, 448, 448, 507, 507, 528, 528, 559, 559, 615, 615, 731, 731, 764, 764], "q = (1/2, 1/2, 1/2)": [81, 81, 97, 97, 124, 124, 130, 130, 140, 140, 142, 142, 153, 153, 186, 186, 193, 193, 207, 207, 225, 225, 231, 231, 245, 245, 265, 265, 300, 300, 307, 307, 307, 307, 346, 346, 358, 358, 364, 364, 374, 374, 392, 392, 454, 454, 458, 458, 504, 504, 519, 519, 531, 531, 590, 590, 732, 732, 761, 761], "q = (1/2, 0, 1/2)": [85, 85, 100, 100, 126, 126, 131, 131, 138, 138, 141, 141, 178, 178, 186, 186, 200, 200, 209, 209, 216, 216, 242, 242, 250, 250, 263, 263, 285, 285, 298, 298, 331, 331, 332, 332, 340, 340, 356, 356, 382, 382, 399, 399, 446, 446, 465, 465, 517, 517, 548, 548, 564, 564, 589, 589, 730, 730, 760, 760], "q = (0, 1/2, 0)": [88, 88, 98, 98, 118, 118, 133, 133, 138, 139, 168, 168, 169, 169, 182, 182, 187, 187, 215, 215, 219, 219, 245, 245, 256, 256, 274, 274, 291, 291, 299, 300, 310, 310, 328, 328, 340, 341, 372, 373, 385, 385, 390, 390, 433, 433, 460, 461, 518, 518, 550, 551, 565, 566, 593, 593, 738, 740, 760, 762], "q = (0, 1/2, 1/2)": [98, 98, 101, 101, 120, 120, 127, 127, 142, 142, 146, 146, 184, 184, 193, 193, 202, 202, 209, 209, 221, 221, 242, 242, 256, 256, 271, 271, 292, 292, 295, 295, 314, 314, 325, 325, 345, 345, 368, 368, 372, 372, 399, 399, 445, 445, 453, 453, 542, 542, 554, 554, 561, 561, 592, 592, 749, 749, 752, 752], "q = (1/2, 0, 0)": [102, 106, 106, 108, 108, 113, 122, 127, 133, 139, 140, 152, 166, 186, 188, 196, 197, 203, 209, 212, 221, 228, 229, 248, 248, 251, 252, 264, 283, 295, 301, 307, 320, 327, 328, 338, 341, 342, 367, 368, 370, 391, 392, 393, 444, 456, 457, 459, 537, 550, 552, 554, 558, 558, 584, 593, 744, 746, 746, 750], "q = (1/2, 1/2, 0)": [104, 104, 108, 109, 123, 123, 129, 129, 134, 135, 142, 142, 164, 164, 167, 168, 177, 178, 206, 206, 219, 219, 229, 229, 261, 261, 279, 279, 287, 287, 300, 300, 331, 331, 340, 341, 361, 361, 367, 368, 377, 377, 384, 384, 441, 441, 472, 472, 506, 506, 523, 523, 567, 567, 572, 573, 744, 744, 751, 751]}, "dispersion_cm-1": {"(ζ, 0, 0)": {"ζ = 0": [0, 0, 0, 89, 106, 126, 136, 144, 148, 150, 162, 168, 171, 175, 181, 191, 203, 206, 214, 227, 238, 238, 239, 254, 257, 257, 261, 270, 282, 287, 288, 301, 302, 321, 334, 335, 342, 344, 349, 369, 385, 400, 400, 402, 415, 437, 443, 459, 501, 505, 517, 525, 527, 582, 607, 625, 711, 739, 750, 778], "ζ = 1/4*": [62, 68, 101, 105, 113, 113, 128, 129, 140, 144, 157, 164, 172, 175, 181, 187, 194, 203, 206, 212, 223, 229, 240, 254, 259, 260, 261, 277, 279, 293, 295, 304, 313, 317, 336, 337, 344, 346, 356, 357, 367, 381, 399, 413, 431, 444, 456, 458, 516, 523, 534, 535, 542, 571, 599, 611, 720, 740, 748, 772], "ζ = 1/2": [102, 106, 106, 108, 108, 113, 122, 127, 133, 139, 140, 152, 166, 186, 188, 196, 197, 203, 209, 212, 221, 228, 229, 248, 248, 251, 252, 264, 283, 295, 301, 307, 320, 327, 328, 338, 341, 342, 367, 368, 370, 391, 392, 393, 444, 456, 457, 459, 537, 550, 552, 554, 558, 558, 584, 593, 744, 746, 746, 750]}, "(0, ζ, 0)": {"ζ = 0": [0, 0, 0, 90, 106, 128, 138, 143, 148, 150, 158, 163, 168, 175, 181, 189, 206, 212, 214, 227, 230, 238, 239, 245, 254, 261, 269, 270, 277, 282, 287, 290, 316, 333, 334, 337, 344, 349, 360, 373, 384, 385, 400, 403, 413, 415, 437, 459, 501, 507, 522, 523, 537, 582, 607, 625, 723, 739, 750, 778], "ζ = 1/4*": [51, 58, 97, 103, 114, 119, 128, 138, 143, 146, 157, 160, 161, 171, 177, 192, 195, 197, 214, 214, 230, 232, 247, 249, 252, 258, 275, 277, 285, 287, 294, 295, 314, 319, 325, 334, 339, 346, 362, 377, 382, 387, 390, 406, 421, 421, 450, 462, 512, 520, 525, 529, 548, 579, 598, 616, 728, 744, 748, 775], "ζ = 1/2": [88, 88, 98, 98, 118, 118, 133, 133, 138, 139, 168, 168, 169, 169, 182, 182, 187, 187, 215, 215, 219, 219, 245, 245, 256, 256, 274, 274, 291, 291, 299, 300, 310, 310, 328, 328, 340, 341, 372, 373, 385, 385, 390, 390, 433, 433, 460, 461, 518, 518, 550, 551, 565, 566, 593, 593, 738, 740, 760, 762]}, "(0, 0, ζ)": {"ζ = 0": [0, 0, 0, 89, 110, 126, 136, 144, 148, 150, 162, 168, 168, 175, 181, 193, 203, 206, 214, 227, 238, 239, 245, 254, 257, 261, 263, 271, 279, 282, 287, 302, 303, 321, 334, 335, 344, 349, 359, 373, 385, 400, 400, 403, 415, 420, 437, 459, 501, 505, 517, 527, 535, 582, 607, 625, 711, 739, 750, 778], "ζ = 1/4*": [32, 38, 76, 84, 100, 124, 132, 141, 148, 157, 163, 167, 176, 185, 186, 191, 193, 199, 212, 223, 232, 234, 238, 254, 254, 258, 269, 276, 280, 285, 295, 299, 304, 317, 335, 338, 344, 348, 357, 365, 386, 386, 403, 412, 419, 431, 432, 458, 503, 509, 523, 533, 533, 577, 609, 622, 718, 738, 754, 774], "ζ = 1/2": [59, 59, 77, 77, 120, 120, 133, 133, 154, 154, 169, 169, 176, 176, 189, 189, 202, 202, 218, 218, 221, 221, 237, 237, 258, 258, 271, 271, 294, 294, 297, 297, 309, 309, 339, 339, 348, 348, 358, 358, 377, 377, 413, 413, 424, 424, 448, 448, 507, 507, 528, 528, 559, 559, 615, 615, 731, 731, 764, 764]}}, "density_of_states": {"bin_width_cm-1": 40, "percent_of_modes": [0, 1, 7, 11, 10, 9, 9, 9, 9, 8, 2, 5, 2, 6, 4, 1, 0, 0, 5, 1]}, "mean_frequency_cm-1": 327, "mean_frequency_by_element_cm-1": {"Ca": 204, "Zr": 235, "W": 178, "O": 407}, "debye_temperature_of_the_mean_frequency_K": 627, "widest_gap_cm-1": 75, "branch_groups": [{"branches": 48, "range_cm-1": [0, 473], "kinetic_energy_percent": {"O": 51, "Ca": 25, "W": 12, "Zr": 12}}, {"branches": 8, "range_cm-1": [501, 625], "kinetic_energy_percent": {"O": 98}}, {"branches": 4, "range_cm-1": [700, 778], "kinetic_energy_percent": {"O": 96}}], "zero_point_energy_meV_per_atom": 60.7, "vibrational_free_energy_meV_per_atom": {"50 K": 61, "100 K": 59, "200 K": 50, "298 K": 33, "600 K": -58, "1000 K": -233}, "vibrational_entropy_J_per_K_mol_atoms": {"50 K": 1.0, "100 K": 4.7, "200 K": 13.2, "298 K": 20.5, "600 K": 35.8, "1000 K": 48.1}, "isochoric_heat_capacity_J_per_K_mol_atoms": {"50 K": 2.7, "100 K": 8.5, "200 K": 16.2, "298 K": 19.9, "600 K": 23.4, "1000 K": 24.4}, "isochoric_specific_heat_at_298_K_J_per_g_K": 0.441, "mean_on_site_force_constant_N_per_m": {"Ca": 114, "Zr": 368, "W": 466, "O": 185}, "rms_displacement_along_one_axis_at_298_K_Å": {"Ca": 0.085, "Zr": 0.058, "W": 0.053, "O": 0.084}, "rms_displacement_along_one_axis_at_0_K_Å": {"Ca": 0.049, "Zr": 0.032, "W": 0.026, "O": 0.057}, "rms_displacement_by_axis_at_298_K_Å": {"Ca": {"a": 0.084, "b": 0.079, "c": 0.09}, "Zr": {"a": 0.06, "b": 0.056, "c": 0.06}, "W": {"a": 0.053, "b": 0.051, "c": 0.054}, "O": {"a": 0.083, "b": 0.082, "c": 0.085}}}, "ground_state": {"method": "r²SCAN+U", "program": "dft", "energy_above_hull_meV_per_atom": 57, "magnetic_order": "antiferromagnetic"}, "notes_on_the_results": {"notes": ["The optical frequencies at Γ are without the shift of the longitudinal modes, which takes none above the highest.", "The zone's boundary is listed only where a wave doubles the cell. The softest mode there has 42% of its kinetic energy on W, 21% on Zr, 21% on O and 16% on Ca, and moves the atoms mostly along a.", "The forces are those of its calculated antiferromagnetic order at 0 K.", "The remaining notes are on the crystal's structure and ground state.", "The lowest calculated mixture of competing phases rests on the fitted energy of W, with which that metal's compounds are usually off by 0.1 eV for each of its atoms, and seldom by over 0.3. Alloys and other metal-rich compounds of W are left out in r²SCAN+U, and one of them might lower the mixture."]}, "run_times": {"this_property": ["r²SCAN+U single point, 273 runs (spin-polarised): from 58 s (40 atoms, 64 k-points) to 15 min (80 atoms, 32 k-points) on 16 vCPUs, summing to 20 h.", "PBEsol+U single point, 2 runs (40 atoms, 16 k-points, spin-polarised): 46 s to 1.7 min each on 4 vCPUs (Intel Xeon).", "PBEsol+U single point (40 atoms, 90 k-points, spin-polarised): 80 s on 16 vCPUs (Intel Xeon).", "PBEsol+U search for the lowest filling of the orbitals (40 atoms, 6 k-points, spin-polarised, light settings): 5.6 min on 4 vCPUs (Intel Xeon).", "PBEsol+U relaxation (40 atoms, 16 k-points, spin-polarised, 9 steps): 21 s on 16 vCPUs (AMD EPYC).", "PBEsol+U single point with band energies, 3 runs (40 atoms, 90 k-points, spin-polarised): from 39 s (bands at 27 k-points) to 2.9 min (bands at 75 k-points) on 16 vCPUs, summing to 5.0 min.", "PBEsol+U DFPT permittivity and Born charges with their ground state (40 atoms, 36 k-points, further k-points of its own for the field's response, spin-polarised): 7.8 min on 16 vCPUs (Intel Xeon).", "phonopy, phonon spectrum and thermal properties from given force constants (20 atoms): 5 s on 4 vCPUs (AMD EPYC).", "phonopy, phonon density of states from given force constants (20 atoms): 3 s on 4 vCPUs (AMD EPYC).", "phonopy, phonon dispersion from given force constants (20 atoms): 2 s on 4 vCPUs (AMD EPYC).", "Together these used 331 vCPU-hours."]}}